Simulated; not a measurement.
{"formula": "TbCrB4", "space_group": "Pbam", "property": "Bader charges", "method": {"name": "r²SCAN, with Bader's analysis of the density", "program": "our DFT code", "known_error": "In our tests on ten compounds of lanthanides with 4f in the core, our DFT code's charge on the lanthanide was 0.03 to 0.08 e higher than VASP's, and no other element's differed by more."}, "notes": ["Sites are numbered by element in the order of the structure's list, and are given only where an element's atoms differ by 0.05 e or more.", "A Bader charge is not an oxidation state: in a salt it's usually smaller, and in an alloy it also counts how the atoms share the space.", "Our own script averages the atoms' charges, and gives any maximum of the density on a bond between two like atoms of a non-metal or metalloid to those atoms.", "Electrons between the atoms, as in an electride, count as an atom's unless the density has a maximum there.", "The remaining notes are on the crystal's structure and ground state.", "Tb is calculated as trivalent, with its 4f electrons held in the core, so their moment and levels are left out. Its PAW file is pslibrary's, regenerated with an added f projector that was set by agreement with VASP.", "r²SCAN can give a metal moments that are too large, or that the real one lacks, and can choose the wrong order."], "structure": {"cell": {"a": 5.951, "b": 11.508, "c": 3.468}, "sites": [["Tb", "4g", 0.1237, 0.1513, 0], ["Cr", "4g", 0.126, 0.4173, 0], ["B", "4h", 0.0252, 0.6907, 0.5], ["B", "4h", 0.1129, 0.5463, 0.5], ["B", "4h", 0.138, 0.9677, 0.5], ["B", "4h", 0.2184, 0.8156, 0.5]], "relaxed_in": "r²SCAN", "starting_structure": "a calculated one from the Materials Project"}, "values": {"mean_charges_e": {"Tb": 1.64, "Cr": 0.9, "B": -0.64}, "charges_of_unlike_sites_e": {"B1": -0.63, "B2": -0.67, "B3": -0.6, "B4": -0.65}, "mean_basin_volumes_Å3": {"Tb": 13.8, "Cr": 9.5, "B": 9.0}}, "ground_state": {"method": "r²SCAN", "program": "our DFT code", "energy_above_hull_meV_per_atom": 0, "magnetic_order_without_4f_moments": "antiferromagnetic"}, "run_times": {"this_property": ["Our DFT code, r²SCAN single point with Bader charges (24 atoms, 360 k-points, spin-polarised): 2.1 min on 16 vCPUs (AMD EPYC)."]}}